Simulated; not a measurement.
{"formula": "Ca2PtPuO6", "space_group": "C2/m", "property": "effective masses", "method": {"name": "r²SCAN without spin–orbit coupling or phonons, as the bare bands' conductivity masses, averaged over each edge's carriers at 300 K", "program": "The DFT code and BoltzTraP2 26.3.1", "known_error": "We have no test on magnets or on bands as narrow as its electrons', whose masses depend strongly on the functional, and whose real carriers often hop as small polarons."}, "notes": ["A carrier's mass is the harmonic mean over directions.", "The distance to the next band is the least at one k-point, among the states within 0.1 eV of the edge.", "The moments are held in their order, which a real crystal may have lost at 300 K. Another order, even of nearly the same energy, can halve or double a heavy mass.", "Values are capped at 50 mₑ. A heavier mass is only rough, and the interpolation's noise can make it far too light.", "In reality an actinide's 5f bands are much changed by spin–orbit coupling and by correlation, which are left out, so the figures for any edge that is made of them are only a rough guide.", "The remaining notes are on the crystal's structure and ground state.", "A partly filled 5f shell has several states in r²SCAN, and a calculation can end in one that is up to 0.1 eV per atom above the lowest, with another gap and another ranking of the magnetic orders.", "r²SCAN puts the filled 5f levels of plutonium too high and the empty ones too low, so the real gap may be much wider than r²SCAN's, as it was by 1.5 to 2 eV in our tests of three dioxides.", "With spin–orbit coupling a gap in r²SCAN is usually too narrow, so it needn't be nearer the real one than the gap without.", "r²SCAN can choose the wrong magnetic order, or give one to a crystal that really has none."], "caution": "Some of these results are doubtful; see the notes after them.", "values": {"electron_mass_mₑ": 14, "electron_masses_by_direction_mₑ": {"at 6° from a": 10, "along b": 11, "at 6° from the normal to the ab plane": 33}, "electron_density_of_states_mass_mₑ": 7.5, "effective_density_of_conduction_states_at_300_K_per_cm3": 5.1e+20, "distance_to_the_next_conduction_band_of_its_spin_eV": 0.0, "hole_mass_mₑ": 2.5, "hole_masses_by_direction_mₑ": {"along c": 1.6, "along b": 1.8, "normal to the bc plane": "over 50"}, "hole_density_of_states_mass_mₑ": 5.3, "effective_density_of_valence_states_at_300_K_per_cm3": 3e+20, "distance_to_the_next_valence_band_of_its_spin_eV": 0.12}, "structure": {"cell": {"a": 10.929, "b": 5.576, "c": 5.076, "beta": 114.41}, "sites": [["Ca", "4i", 0.2385, 0, 0.695], ["Pt", "2a", 0, 0, 0], ["Pu", "2d", 0, 0.5, 0.5], ["O", "4i", 0.328, 0, 0.1869], ["O", "8j", 0.0907, 0.2399, 0.3142]], "relaxed_in": "r²SCAN", "starting_structure": "a calculated one from the Alexandria database"}, "ground_state": {"method": "r²SCAN", "program": "dft", "energy_above_hull_meV_per_atom": 69, "magnetic_order": "antiferromagnetic", "kind_of_order_is_decided_in_this_method": false}, "notes_on_the_results": {"notes": ["Holes: 1.57 mₑ along c, 1.82 along b and 57 normal to the bc plane, with a harmonic mean of 2.49. Their density-of-states mass, with all bands and valleys, is 5.25 mₑ. At the edge's own wavevector, the next band of its spin lies 0.21 eV lower. Among the states within 0.1 eV of the edge, that vertical distance falls to about 0.12 eV.", "The gap of these bands, 0.68 eV, is well under HSE06's, 1.59, so their edges may be other states than the real ones, or have other shapes.", "The magnetic cell is twice as large as the crystal's primitive cell. That folds the bands, so the next band can be the same one, brought from another wavevector.", "The remaining notes are on the crystal's structure and ground state.", "The ground state's moments on plutonium are the spins alone, without the orbital moments that spin–orbit coupling brings. The real moments on plutonium, and their order, may be quite different, or they may vanish.", "The magnetic order is undecided, since the lowest states are too close to rank with confidence.", "The gap depends on the order: in r²SCAN and on the same k-points, another state, with a net moment of 2.0 μB per formula unit, has a gap that is 0.29 eV narrower."]}, "run_times": {"this_property": ["r²SCAN single point with band energies, 6 runs (20 atoms, 147 k-points, spin-polarised): from 24 s (bands at 1 k-point) to 2.6 min (bands at 287 k-points) on 16 vCPUs, summing to 9.3 min.", "BoltzTraP2, band interpolation and Boltzmann transport (20 atoms, 12 bands, 504 irreducible k-points): 8 s on 4 vCPUs (AMD EPYC).", "Together these used 2.5 vCPU-hours."]}}